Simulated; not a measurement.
{"formula": "Ba6In5N", "space_group": "R-3c", "property": "surface energy and work function", "of": {"face": "(1 0 -1 4)", "termination": "Ba, with Ba at 0.70 Å and 2 In at 0.82 Å beneath it as cut"}, "method": {"name": "r²SCAN on a slab", "program": "dft", "known_error": "In our r²SCAN tests on four faces of Fe and Ni, work functions were 0.25 to 1.0 eV too low, and Fe's mean surface energy matched measurement; other magnets' are untested."}, "notes": ["The slab was started in the crystal's magnetic order, and no other was tried at the face.", "The surface stress is rough: in our test on one face of a metal, it went from 0.8 to 1.9 N/m with the mesh and the thickness.", "The cut breaks 13.7 Ba–In (3.57 to 3.88 Å) bonds per nm², for the two new faces together.", "The slab is bare and stoichiometric. A learned potential (PET-OMat) chose its cut and starting positions, from which r²SCAN relaxed it. A reconstruction may have been missed, and no other thickness was tried."], "caution": "The crystal's structure or ground state is in some doubt; see the notes after the results.", "structure": {"cell": {"a": 8.276, "c": 44.361}, "sites": [["Ba", "36f", 0.0178, 0.4505, 0.2016], ["In", "12c", 0, 0, 0.1937], ["In", "18e", 0.7858, 0, 0.25], ["N", "6b", 0, 0, 0]], "relaxed_in": "r²SCAN", "starting_structure": "a measured one from the Crystallography Open Database", "slab": {"atoms": 48, "thickness_A": 12.0, "surface_cell": {"a": 8.28, "b": 17.61, "gamma": 90.0}}}, "values": {"surface_energy_J_per_m2": 0.48, "work_function_eV": 2.72, "tensile_surface_stress_averaged_over_directions_N_per_m": 0.6, "outer_atoms_move_out_from_slab_middle_A": {"Ba": -0.11}}, "ground_state": {"method": "r²SCAN", "program": "dft", "energy_above_hull_meV_per_atom": 0, "magnetic_order": "ferromagnetic", "kind_of_order_is_decided_in_this_method": false}, "notes_on_the_results": {"notes": ["The remaining notes are on the crystal's structure and ground state.", "The magnetic order is undecided, since a rougher run with opposed spins, which are slight within the atomic spheres, ended near or below parallel spins and wasn't followed up. DFT often gives a metal weak moments that the real one lacks, so this one's may not be real."]}, "run_times": {"this_property": ["The learned potential PET-OMat, first guess at the structure, which DFT may not use (24 atoms): 8 s on 4 vCPUs (AMD EPYC).", "The learned potential PET-OMat, screening and relaxations of candidate slabs, 3 runs (at most 96 atoms): from 81 s (1 face) to 8.1 min (14 faces) on 16 vCPUs, summing to 12 min.", "r²SCAN relaxation in a fixed cell, 5 runs (48 atoms, 15 k-points, spin-polarised, cell with vacuum): from 3.7 min to 14 min (both of those: 6 steps) on 16 vCPUs (AMD EPYC), summing to 44 min.", "r²SCAN relaxation in a fixed cell (96 atoms, 9 k-points, spin-polarised, cell with vacuum, 6 steps): 14 min on 32 vCPUs (AMD EPYC).", "r²SCAN single point, 13 runs (spin-polarised): from 3.9 min to 25 min (both of those: 48 atoms, 28 k-points, cell with vacuum) on 16 vCPUs (AMD EPYC), summing to 2.1 h.", "r²SCAN single point (96 atoms, 16 k-points, spin-polarised, cell with vacuum): 38 min on 32 vCPUs (Intel Xeon).", "Together these used 77 vCPU-hours.", "These runs were for 6 cuts of its faces together."]}}